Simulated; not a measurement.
{"property": "energy of a planar fault", "host": "BAs", "host_structure": "zinc-blende", "fault": "antiphase boundary on (1 1 0)", "condition": "−3% of normal strain", "series": ["The antiphase boundary on (1 1 0) in zinc-blende BAs, by normal strain"], "definition": "The energy is the excess over the perfect crystal, for each unit of the fault's area. The two elements change places across the boundary, so that as built like atoms bond, as many of each. As it relaxed, its two sides moved 0.2 Å sideways from the ideal structure's. The strain lies along the normal, with the plane's lattice held, and the crystal free to shear. Every functional's energy is at r²SCAN's constant normal stress, and counts the work done against that, which is most of the strain's effect, so their agreement on it says little.", "method": "r²SCAN, with plane waves and PAW, in a periodic cell of 72 atoms with no vacuum, and two boundaries in its 59 Å. Its structure was searched for in the unstrained neutral crystal. The learned potential PET-MAD relaxed 4 shaken starts, and 4 in cells doubled in the plane. r²SCAN relaxed the ideal structure, the potential's lowest and a shake of the best, with the atoms and the cell's third vector free. No atom was added or removed. The best was then shaken and relaxed again with the normal strain, so a quite different form that this favours would be missed. The plane waves faded out smoothly about a cutoff of 390 eV, with Gaussian smearing of 0.01 eV, and energies are taken to zero width. It was relaxed on 8×6×1 k-points, and its energy is on 14×10×1. The DFT code's search for lower electronic states ran on each final structure, and included magnetic ones. HSE06, PBEsol and LDA repeated it as single points on r²SCAN's structures, at 300, 300 and 300 eV. The structures were scaled by 0.997 for PBEsol and 0.989 for LDA, which brings the pure host to that functional's own volume. HSE06 took the coarser mesh, and its energies add r²SCAN's change from that to the finer one. TASK gave band edges alone. There is no spin–orbit coupling, and no vibration or temperature. Neighbours are listed out to 2.53 Å, or to 1.22 times the nearest one's distance if that is more.", "known_errors": "Boundaries of this sort haven't been checked against measurements. Cells half as long again moved 14 faults' energies by 1.2 mJ/m² (0.5%) on average, and at most by 9 (2.5%). A search with about three times the starts changed none of 19 boundaries drawn at random. The effect of strain or of carriers hasn't been checked against measurements.", "fault_energy_mJ_per_m2": {"r2SCAN": 314, "HSE06": 331, "PBEsol": 285, "LDA": 302}, "agreement": "The methods agree on the sign. They span 46, or 15% of their mean size.", "band_edges": {"about": "These are one-electron levels of the repeated cell, with no exciton. Each shift is from the perfect crystal's edge, aligned by the atoms' potentials midway between faults, and a narrowing over the gap means that the bands overlap. r²SCAN looked for the edges at the crystal's valleys and along lines of the plane's zone, and the other functionals took its best k-points, which are in the cell's first two reciprocal vectors. A share is a level's within 4 Å of a fault's middle, where 22% of the atoms lie. A level that the fault binds weakly or repels depends on the faults' spacing. A shift away from the gap comes from the repetition, and a lone fault has none. Against 12 measured falls of an exciton's energy at stacking faults, HSE06's narrowing had a median error of 23% (0.03 eV). It was within 15% for six of seven faults in 4H-SiC and 78% too large for the (4,1) fault, and 31 to 52% too small in GaN, ZnO and GaAs. Other boundaries' levels weren't checked. Cells half as long again moved five narrowings by 0.02 eV (14%) on average, and more than doubled 3C-SiC's, which is polar.", "HSE06": {"perfect_gap_eV": 1.53, "narrowing_eV": 0.307, "last_filled_level": {"shift_eV": 0.023, "share_near_a_fault": 0.25, "k_in_the_plane": [0.0, 0.0]}, "first_empty_level": {"shift_eV": -0.284, "share_near_a_fault": 0.71, "k_in_the_plane": [0.475, 0.0]}}, "r2SCAN": {"perfect_gap_eV": 1.073, "narrowing_eV": 0.308, "last_filled_level": {"shift_eV": 0.019, "share_near_a_fault": 0.24, "k_in_the_plane": [0.0, 0.0]}, "first_empty_level": {"shift_eV": -0.289, "share_near_a_fault": 0.72, "k_in_the_plane": [0.475, 0.0]}}, "TASK": {"perfect_gap_eV": 1.251, "narrowing_eV": 0.338, "last_filled_level": {"shift_eV": 0.013, "share_near_a_fault": 0.24, "k_in_the_plane": [0.0, 0.0]}, "first_empty_level": {"shift_eV": -0.325, "share_near_a_fault": 0.74, "k_in_the_plane": [0.475, 0.0]}}, "agreement_on_the_narrowing": "The methods agree on the sign. They span 0.031, or 10% of their mean size."}, "at_the_fault_r2SCAN": {"energy_for_each_cell_of_the_plane_meV": 317.5, "area_of_that_cell_ang2": 16.19, "on_the_coarser_mesh_mJ_per_m2": 315, "expansion_along_the_normal_ang": -0.002, "nearest_inequivalent_atoms": [{"element": "As", "height_ang": -4.11, "neighbours_ang": "2 B at 2.035, 2 B at 2.065", "bader_charge_e": -0.22}, {"element": "B", "height_ang": -4.09, "neighbours_ang": "2 As at 2.045, 2 As at 2.065", "bader_charge_e": 0.22}, {"element": "B", "height_ang": -2.48, "neighbours_ang": "1 As at 2.023, 1 As at 2.035, 2 As at 2.064", "bader_charge_e": 0.23}, {"element": "As", "height_ang": -2.43, "neighbours_ang": "1 B at 2.046, 2 B at 2.064, 1 B at 2.071", "bader_charge_e": -0.24}, {"element": "As", "height_ang": -0.9, "neighbours_ang": "1 B at 2.023, 2 B at 2.064, 1 As at 2.372", "bader_charge_e": -0.25}, {"element": "B", "height_ang": -0.72, "neighbours_ang": "1 B at 1.708, 2 As at 2.064, 1 As at 2.071", "bader_charge_e": 0.26}]}, "perfect_crystal_r2SCAN": {"space_group": "F-43m (216)", "unstrained_cell_to_which_the_indices_refer": {"a_ang": 4.785, "b_ang": 4.785, "c_ang": 4.785, "alpha": 90.0, "beta": 90.0, "gamma": 90.0}, "bulk_modulus_at_fixed_shape_and_sites_GPa": 141, "unstrained_gap_eV": 1.38, "stress_xx_yy_zz_GPa_tension_positive": [-0.7, -2.1, -11.1], "atoms": [{"element": "B", "neighbours_ang": "2 As at 2.038, 2 As at 2.064", "bader_charge_e": 0.22}, {"element": "As", "neighbours_ang": "2 B at 2.038, 2 B at 2.064", "bader_charge_e": -0.22}]}, "structure_r2SCAN": {"space_group": "Pnnm (58)", "cell_ang": [[3.383, 0.0, 0.0], [0.0, 4.785, 0.0], [0.0, 0.0, 59.066]], "atoms_ang": ["B 1.691 2.287 0.825", "As -0.001 3.470 0.824", "B -0.001 -0.105 2.465", "As 1.691 1.078 2.466", "B 1.691 2.287 4.107", "As -0.001 3.470 4.105", "B -0.001 -0.105 5.745", "As 1.691 1.078 5.749", "B 1.691 2.287 7.391", "As -0.001 3.470 7.385", "B -0.001 -0.104 9.022", "As 1.691 1.078 9.035", "B 1.691 2.285 10.683", "As -0.001 3.470 10.657", "B -0.001 -0.100 12.289", "As 1.691 1.081 12.337", "B 1.691 2.250 14.047", "As -0.001 3.420 13.868", "As -0.001 0.175 15.673", "B 1.691 1.344 15.494", "As 1.691 2.514 17.204", "B -0.001 3.694 17.252", "As -0.001 0.125 18.884", "B 1.691 1.309 18.858", "As 1.691 2.516 20.506", "B -0.001 3.699 20.519", "As -0.001 0.124 22.157", "B 1.691 1.307 22.150", "As 1.691 2.517 23.792", "B -0.001 3.699 23.796", "As -0.001 0.124 25.436", "B 1.691 1.307 25.434", "As 1.691 2.516 27.075", "B -0.001 3.699 27.077", "As -0.001 0.124 28.717", "B 1.691 1.307 28.716", "As 1.691 2.516 30.357", "B -0.001 3.699 30.358", "As -0.001 0.124 31.999", "B 1.691 1.307 31.998", "As 1.691 2.516 33.638", "B -0.001 3.699 33.641", "As -0.001 0.124 35.282", "B 1.691 1.307 35.278", "As 1.691 2.516 36.918", "B -0.001 3.699 36.925", "As -0.001 0.124 38.568", "B 1.691 1.306 38.555", "As 1.691 2.517 40.191", "B -0.001 3.701 40.216", "As -0.001 0.121 41.871", "B 1.691 1.302 41.823", "As 1.691 2.567 43.401", "B -0.001 3.736 43.580", "B -0.001 -0.142 45.028", "As 1.691 1.027 45.206", "B 1.691 2.292 46.785", "As -0.001 3.473 46.737", "B -0.001 -0.107 48.392", "As 1.691 1.077 48.417", "B 1.691 2.288 50.053", "As -0.001 3.470 50.040", "B -0.001 -0.105 51.683", "As 1.691 1.078 51.690", "B 1.691 2.287 53.329", "As -0.001 3.470 53.326", "B -0.001 -0.105 54.967", "As 1.691 1.078 54.969", "B 1.691 2.287 56.610", "As -0.001 3.470 56.608", "B -0.001 -0.105 58.249", "As 1.691 1.078 58.251"]}, "run_times": ["r²SCAN relaxation of the perfect crystal, in the DFT code (2 atoms): 7 s on 8 vCPUs (AMD EPYC).", "a search of a boundary's structures on the learned potential PET-MAD (72 atoms): 63 s on 16 vCPUs (AMD EPYC).", "r²SCAN relaxation of a fault, with single points of it and of the perfect crystal, in the DFT code (72 atoms): 1,668 s on 16 vCPUs (AMD EPYC 9755).", "r²SCAN relaxation of a fault under its strain or carriers, with single points of it and of the perfect crystal, in the DFT code (72 atoms): 1,515 s on 16 vCPUs (Intel Xeon).", "HSE06 single points on r²SCAN's structures, in the DFT code (72 atoms): 628 s on 32 vCPUs (Intel Xeon).", "PBEsol search for the perfect crystal's volume, in the DFT code (2 atoms): 7 s on 8 vCPUs (AMD EPYC).", "PBEsol single points on r²SCAN's structures, in the DFT code, 2 runs (72 atoms): 113 to 152 s each on 16 vCPUs (Intel Xeon).", "LDA search for the perfect crystal's volume, in the DFT code (2 atoms): 5 s on 8 vCPUs (Intel Xeon).", "LDA single points on r²SCAN's structures, in the DFT code, 2 runs (72 atoms): 118 to 142 s each on 16 vCPUs (Intel Xeon).", "TASK single points on r²SCAN's structures, in the DFT code, 2 runs (72 atoms): 405 to 510 s each on 16 vCPUs (Intel Xeon)."]}